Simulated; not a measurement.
{"formula": "AuSbAs2", "space_group": "C2/m", "property": "relaxed structure and formation energy", "method": {"name": "r²SCAN", "program": "dft", "known_error": "On compounds other than oxides and halides in our tests, it missed measured formation enthalpies by 0.06 eV per atom and volumes by 1.6% on average. Its competing phases and elements may have used any of our builds. Put on one zero, their energies agreed within 0.13 meV per atom in nine of ten, but about one magnetic run in fifty ended in another state."}, "notes": ["A learned potential took the relaxation's first steps, and DFT finished it. No distortion of lower symmetry was looked for, except any that an order of spins or orbitals brings, so the crystal may be unstable against one.", "The values with spin–orbit coupling rest on a further run, with no atom moved. All the others leave it out.", "The hull is built from a list of measured and predicted phases of these elements, in the same method. Most of those were relaxed by a learned potential and then loosely by DFT, which in a few left the potential's cell as it was.", "In our tests the cohesive energies of 22 transition metals missed by 0.4 eV per atom on average, and a compound carries its elements' errors in proportion.", "The states at the Fermi level are averaged over about 0.1 eV.", "The formation energy is relative to fcc Au, rhombohedral Sb and black As (not its usual form).", "Our list of phases has no other structure of this formula, so none was compared."], "structure": {"cell": {"a": 11.829, "b": 3.642, "c": 4.488, "beta": 111.18}, "sites": [["Au", "2a", 0, 0, 0], ["Sb", "2d", 0, 0.5, 0.5], ["As", "4i", 0.2382, 0, 0.1718]], "relaxed_in": "r²SCAN", "before_relaxation": {"source": "a calculated one from the Alexandria database", "space_group": "C2/m", "cell": {"a": 12.014, "b": 3.681, "c": 4.473, "beta": 111.31}, "sites": [["Au", "2a", 0, 0, 0], ["Sb", "2d", 0, 0.5, 0.5], ["As", "4i", 0.2385, 0, 0.1758]]}}, "values": {"formation_energy_eV_per_atom": -0.003, "energy_above_hull_meV_per_atom": 34, "cohesive_energy_eV_per_atom": 2.93, "band_gap_eV": 0.0, "states_at_fermi_level_per_eV_per_atom": 0.28, "unenhanced_sommerfeld_coefficient_mJ_per_K2_per_mol_of_atoms": 0.67, "density_g_per_cm3": 8.63, "volume_Å3_per_atom": 22.53, "magnetic_order": "none", "formation_energy_with_spin_orbit_eV_per_atom": -0.005, "band_gap_with_spin_orbit_eV": 0.0, "states_at_fermi_level_with_spin_orbit_per_eV_per_atom": 0.28, "dimensions_of_bonding": 3, "is_polar": false, "nearest_neighbours_Å": {"As–As": 2.47, "Au–As": 2.64, "Au–Sb": 2.89}, "neighbours": {"Au": "2 As at 2.64 Å and 4 Sb at 2.89 Å", "Sb": "4 Au at 2.89 Å and 2 As at 2.91 Å", "As": "2 As at 2.47 Å, 1 Au at 2.64 Å and 1 Sb at 2.91 Å"}, "shortest_distances_of_other_pairs_Å": {"Au–Au": 3.64, "Sb–Sb": 3.64}, "lowest_mixture_of_other_formulas": [{"formula": "AuSb2", "space_group": "Pa-3", "share_of_atoms": 0.375, "formation_energy_eV_per_atom": -0.059, "structure_is_from": "the Materials Project"}, {"formula": "Au2As3", "space_group": "C2/m", "share_of_atoms": 0.312, "formation_energy_eV_per_atom": -0.048, "structure_is_by_analogy": true}, {"formula": "As", "share_of_atoms": 0.312}], "energy_above_that_mixture_meV_per_atom": 34}, "notes_on_the_results": {"notes": ["The relaxed crystal is itself among the listed phases, one from Alexandria.", "No moments survive from a start with parallel spins."]}, "run_times": {"relaxation_and_ground_state": ["The learned potential PET-MAD, first guess at the structure, which DFT may not use (4 atoms): 11 s on 4 vCPUs (AMD EPYC).", "r²SCAN single point, 3 runs (4 atoms): from 7 s (120 k-points, spin-polarised) to 13 s (384 k-points, spin-polarised, light settings) on 4 vCPUs (AMD EPYC), summing to 28 s.", "r²SCAN relaxation (4 atoms, 400 k-points, 7 steps): 18 s on 4 vCPUs (AMD EPYC).", "r²SCAN relaxation (4 atoms, 2,700 k-points, 7 steps): 29 s on 16 vCPUs (AMD EPYC).", "r²SCAN single point with band energies (4 atoms, 480 k-points, bands at 727 k-points): 8 s on 16 vCPUs (AMD EPYC).", "r²SCAN single point with density of states (4 atoms, 1,764 k-points): 12 s on 16 vCPUs (AMD EPYC).", "r²SCAN+SOC single point with density of states (4 atoms, 1,764 k-points): 42 s on 16 vCPUs (AMD EPYC).", "Together these used 28 vCPU-minutes."]}}